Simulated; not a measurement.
{"formula": "La9YMg2", "space_group": "P4/mmm", "property": "magnetic moments under pressure", "method": {"name": "r²SCAN, from cells of slightly less and more volume with the shape and atoms relaxed, at 0 K", "program": "dft", "known_error": "In our tests of r²SCAN on three strongly magnetic metals, the net moment's fall with pressure was within 12% of the measured one in two of them, but three times too small in YFe₂, and in 29 crystals whose d ln m/d ln V was 1 or more, another meta-GGA found no magnetic order in half, and typically differed by a factor of two in the rest."}, "notes": ["The remaining notes are on the crystal's structure and ground state.", "r²SCAN can give a metal moments that are too large, or that the real one lacks, and can choose the wrong order."], "values": {"log_moment_slope_with_log_volume": 4.35, "hydrostatic_bulk_modulus_GPa": 27.0}, "structure": {"cell": {"a": 5.202, "c": 15.523}, "sites": [["La", "1a", 0, 0, 0], ["La", "2e", 0, 0.5, 0.5], ["La", "2g", 0, 0, 0.3372], ["La", "4i", 0, 0.5, 0.1697], ["Y", "1c", 0.5, 0.5, 0], ["Mg", "2h", 0.5, 0.5, 0.336]], "relaxed_in": "r²SCAN", "starting_structure": "a calculated one from the Alexandria database"}, "ground_state": {"method": "r²SCAN", "program": "dft", "energy_above_hull_meV_per_atom": 39, "magnetic_order": "antiferromagnetic"}, "notes_on_the_results": {"notes": ["With 2% less and more volume (steps of 0.02 in ln V), and the shape and atoms relaxed, in the same magnetic order, the pressure changes by +0.55 and −0.53 GPa, which is a bulk modulus of 27.0 GPa. Each 1% of volume changes a by 0.35% and c by 0.31%.", "The integral of the spin density's size, which is 0.36 μB per atom, changes by −9.13% when squeezed and by +8.29% when stretched, so d ln m/d ln V is 4.35."]}, "run_times": {"this_property": ["r²SCAN relaxation in a fixed cell, 7 runs (24 atoms, 100 k-points, spin-polarised): from 99 s (1 step) to 5.0 min (3 steps) on 16 vCPUs, summing to 21 min."]}}